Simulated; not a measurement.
{"formula": "K3Co(NO2)6", "space_group": "Fm-3", "property": "orbital make-up of the electronic states", "method": {"name": "r²SCAN+U (U = 2.3 eV on Co), with Löwdin's projections of the states", "program": "our DFT code", "known_error": "In our tests on eleven compounds of Cr to Ni, VASP's U, which acts on other orbitals than our DFT code's, gave the d states 1 to 9 points more of the valence edge, in one made the lowest empty state another band's, and moved the d states' centre up by up to 0.4 eV and the anion's p down by up to 0.6 in the five where those were compared, while another choice of orbitals often changes a share by 10 to 60% of itself."}, "notes": ["Our DFT code projects the states on free atoms' orbitals, made orthogonal by Löwdin's method, and our own script averages over energy, so counts and shares are approximate.", "A shell's centre is the mean energy of the middle 80% of its filled states, over all its element's atoms, and its marks are the means around their 10% and 90% points. Its count includes its share of the bonds, so a formally empty shell has one too.", "What a shell has below the lowest energy that is counted, as in the 2s bands of N, O and F, is left out, so its count can be short.", "Energies are from the valence-band top, and states are counted down to −12 eV, or −17 for K 3p. A shell may have gaps between its marks, so its centre is a mean and needn't be a level. Weight in a distant band can pull a mark far out, and the centre too.", "The U lowers the filled states of the shell that it acts on and raises the empty ones, so these figures depend on its size.", "The shares of the highest filled and the lowest empty state are means over any states that are degenerate with them. Those within 0.3 eV can differ, since a flatter band nearby can outweigh that state.", "The rest of the states lies in shells that aren't named, such as most elements' outer s, or in no orbital, as between the atoms. Most metals' empty p shells aren't projected on, so their neighbours' counts and shares take in part of that weight.", "The remaining notes are on the crystal's structure and ground state.", "In a compound of low-spin Fe, Co or Ni without moments, the gap in r²SCAN+U can be too wide as well as too narrow."], "structure": {"cell": {"a": 10.446}, "sites": [["K", "4a", 0, 0, 0], ["K", "8c", 0.25, 0.25, 0.25], ["Co", "4b", 0.5, 0.5, 0.5], ["N", "24e", 0.3139, 0, 0], ["O", "48h", 0, 0.1024, 0.2547]], "relaxed_in": "r²SCAN+U (U = 2.3 eV on Co)", "starting_structure": "a calculated one from the Materials Project"}, "values": {"filled_shells": {"K 3p": {"electrons_per_atom": 6.0, "centre_eV": -11.55, "lower_mark_eV": -11.9, "upper_mark_eV": -10.4}, "Co 3d": {"electrons_per_atom": 7.5, "centre_eV": -1.89, "lower_mark_eV": -4.8, "upper_mark_eV": -1.1}, "N 2p": {"electrons_per_atom": 2.6, "centre_eV": -7.04, "lower_mark_eV": -9.4, "upper_mark_eV": -4.2}, "O 2p": {"electrons_per_atom": 4.5, "centre_eV": -3.48, "lower_mark_eV": -8.2, "upper_mark_eV": -0.6}}, "shares_within_0.3_eV_of_the_valence_band_top_percent": {"O 2p": 74, "N 2p": 14, "the rest": 12}, "shares_within_0.3_eV_of_the_conduction_band_bottom_percent": {"O 2p": 40, "N 2p": 37, "Co 3d": 15, "the rest": 8}, "shares_of_the_highest_filled_state_percent": {"O 2p": 75, "N 2p": 14, "the rest": 11}, "shares_of_the_lowest_empty_state_percent": {"O 2p": 44, "N 2p": 42, "Co 3d": 6, "the rest": 8}}, "ground_state": {"method": "r²SCAN+U", "program": "our DFT code", "energy_above_hull_meV_per_atom": 97, "magnetic_order": "none"}, "notes_on_the_results": {"notes": ["The highest energy at which K 3p holds most of the states is −10.84 eV, with no empty range between that and the next filled states."]}, "run_times": {"this_property": ["Our DFT code, r²SCAN+U single point with density of states (22 atoms, 4×4×4 k-mesh, 9×9×9 k-mesh for the density of states): 8 s on 16 vCPUs (AMD EPYC)."]}}